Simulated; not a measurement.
{"formula": "Pb4TeBr6", "space_group": "Cm", "property": "Bader charges", "method": {"name": "r²SCAN+rVV10, with Bader's analysis of the density", "program": "our DFT code", "known_error": "In our tests on over 100 crystals, our DFT code's and VASP's mean charges of an element differed by 0.01 e in the median, and by about 0.3 e at most, in perchlorates, where our DFT code's match a calculation with all the electrons."}, "notes": ["Sites are numbered by element in the order of the structure's list, and are given only where an element's atoms differ by 0.05 e or more.", "A Bader charge is not an oxidation state: in a salt it's usually smaller, and in an alloy it also counts how the atoms share the space.", "Our own script averages the atoms' charges, and gives any maximum of the density on a bond between two like atoms of a non-metal or metalloid to those atoms.", "The values leave out spin–orbit coupling.", "The remaining notes are on the crystal's structure and ground state.", "Without spin–orbit coupling, the gap in r²SCAN+rVV10 of a compound of Pb, Bi or Po can be far wider than the real one, as it is in PbTe and Bi₂Te₃.", "With spin–orbit coupling a gap in r²SCAN+rVV10 is usually too narrow, so it needn't be nearer the real one than the gap without."], "caution": "The crystal's structure or ground state is in some doubt; see the notes after the results.", "structure": {"cell": {"a": 18.112, "b": 4.482, "c": 9.808, "beta": 120.52}, "sites": [["Pb", "2a", 0, 0, 0], ["Pb", "2a", 0.2235, 0, 0.4922], ["Pb", "2a", 0.4567, 0, 0.4367], ["Pb", "2a", 0.7103, 0, 0.9418], ["Te", "2a", 0.1994, 0, 0.143], ["Br", "2a", 0.0881, 0, 0.6142], ["Br", "2a", 0.3268, 0, 0.855], ["Br", "2a", 0.514, 0, 0.8124], ["Br", "2a", 0.575, 0, 0.2918], ["Br", "2a", 0.8439, 0, 0.5403], ["Br", "2a", 0.896, 0, 0.1992]], "relaxed_in": "r²SCAN+rVV10", "starting_structure": "a calculated one from the Alexandria database"}, "values": {"mean_charges_e": {"Pb": 1.12, "Te": -0.7, "Br": -0.63}, "charges_of_unlike_sites_e": {"Pb1": 1.13, "Pb2": 1.15, "Pb3": 1.22, "Pb4": 0.97, "Br1": -0.64, "Br2": -0.66, "Br3": -0.6, "Br4": -0.64, "Br5": -0.63, "Br6": -0.6}, "mean_basin_volumes_Å3": {"Pb": 25.8, "Te": 40.4, "Br": 33.2}}, "ground_state": {"method": "r²SCAN+rVV10", "program": "our DFT code", "energy_above_hull_meV_per_atom": 27, "magnetic_order": "none"}, "notes_on_the_results": {"notes": ["The remaining notes are on the crystal's structure and ground state.", "The crystal's relaxation moved far from the starting structure."]}, "run_times": {"this_property": ["Our DFT code, r²SCAN+rVV10 single point with Bader charges (11 atoms, 120 k-points): 27 s on 16 vCPUs (Intel Xeon)."]}}